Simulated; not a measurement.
{"formula": "K2Tl2OsO6", "space_group": "C2/m", "property": "band gap", "method": {"name": "HSE06, without phonons or spin–orbit coupling, but for the values that name the coupling", "program": "dft", "known_error": "In our tests on 13 compounds of Ru, Rh or Os without moments, to which it gave under 2.3 eV, HSE06's gap was always wider than the measured one, by 0.35 eV on average."}, "notes": ["The change that spin–orbit coupling makes to the gap is from HSE06 made self-consistent with it.", "Coordinates of k are in the reciprocal axes of the conventional cell."], "structure": {"cell": {"a": 6.536, "b": 10.741, "c": 6.057, "beta": 105.24}, "sites": [["K", "4g", 0, 0.3446, 0], ["Tl", "4h", 0, 0.1624, 0.5], ["Os", "2a", 0, 0, 0], ["O", "4i", 0.1673, 0, 0.7818], ["O", "8j", 0.1699, 0.1217, 0.1689]], "relaxed_in": "r²SCAN", "starting_structure": "a calculated one from the Alexandria database"}, "values": {"band_gap_eV": 0.9, "gap_type": "indirect", "valence_top_at": "Γ", "conduction_bottom_at": "zone-boundary point k = (0.5, 0.5, 0)", "least_direct_gap_eV": 1.02, "least_direct_gap_at": "Γ", "band_gap_with_spin_orbit_eV": 0.83, "least_direct_gap_with_spin_orbit_eV": 0.9}, "ground_state": {"method": "r²SCAN", "program": "dft", "energy_above_hull_meV_per_atom": 36, "band_gap_eV": 0.67, "band_gap_with_spin_orbit_eV": 0.6, "magnetic_order": "none"}, "run_times": {"this_property": ["HSE06 single point with band energies, 2 runs (11 atoms): 21 s (80 k-points, bands at 5 k-points) and 21 s (3×3×3 k-mesh, bands at 1 k-point) on 16 vCPUs (Intel Xeon).", "HSE06 single point (11 atoms, 80 k-points): 15 s on 16 vCPUs (Intel Xeon).", "HSE06+SOC single point with band energies (11 atoms, 3×3×3 k-mesh, bands at 1 k-point): 44 s on 16 vCPUs (Intel Xeon).", "Together these used 27 vCPU-minutes."]}}